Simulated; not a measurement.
{"formula": "LiBaTiF6", "space_group": "C2/c", "property": "band gap", "method": {"name": "HSE06, without phonons or spin–orbit coupling", "program": "dft", "known_error": "In our tests on 44 magnetic insulators of 3d metals, HSE06 missed the measured gap, mostly an edge of absorption, by 0.7 eV on average, and was usually too wide."}, "notes": ["The least direct gap is taken within one spin.", "HSE06's band edges were sought on its k-mesh, at points where the ground state's bands lie at or near their edges, and where its own levels pointed to a narrower gap. So a place that symmetry doesn't fix is usually taken from those bands, and is only rough.", "Excitations within a partly filled d shell can absorb light far below this gap.", "Coordinates of k are in the reciprocal axes of the conventional cell.", "The remaining notes are on the crystal's structure and ground state.", "r²SCAN+U can choose the wrong magnetic order, or give one to a crystal that really has none.", "A U can give moments to a compound with one d electron that really has none, as it does the metal SrVO₃, and VO₂, whose ions really pair.", "With a U, an order of the d orbitals can distort a crystal far more than it really does."], "caution": "The crystal's structure or ground state is in some doubt; see the notes after the results.", "values": {"band_gap_eV": 3.35, "gap_type": "indirect, but nearly direct", "valence_top_at": "zone-boundary point k = (0, 1, 0)", "conduction_bottom_at": "near k = (0.53, 0.08, 0.22)", "least_direct_gap_eV": 3.36, "least_direct_gap_at": "zone-boundary point k = (0, 1, 0)", "sizes_of_the_largest_moments_within_atomic_spheres_μB": {"Ti": 0.73}}, "structure": {"cell": {"a": 5.296, "b": 9.241, "c": 11.124, "beta": 90.08}, "sites": [["Li", "4e", 0, 0.3291, 0.25], ["Ba", "4a", 0, 0, 0], ["Ti", "4e", 0, 0.6645, 0.25], ["F", "8f", 0.1188, 0.4978, 0.8496], ["F", "8f", 0.1771, 0.1905, 0.8489], ["F", "8f", 0.1907, 0.1879, 0.3515]], "relaxed_in": "r²SCAN+U (U = 1.4 eV on Ti)", "starting_structure": "a calculated one from the Alexandria database"}, "ground_state": {"method": "r²SCAN+U", "program": "dft", "energy_above_hull_meV_per_atom": 21, "band_gap_eV": 2.05, "magnetic_order": "ferromagnetic", "kind_of_order_is_decided_in_this_method": false}, "notes_on_the_results": {"notes": ["Both edges belong to the majority spin.", "The remaining notes are on the crystal's structure and ground state.", "The crystal's relaxation began in space group P-31c with 18 atoms in the primitive cell, and didn't keep that symmetry.", "The magnetic order is undecided, since the lowest states are too close to rank with confidence."]}, "run_times": {"this_property": ["HSE06 single point with band energies (18 atoms, 30 k-points, bands at 6 k-points, spin-polarised): 89 s on 16 vCPUs (Intel Xeon)."]}}